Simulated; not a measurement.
{"formula": "Cu2Cr3NbS8", "space_group": "C2", "property": "altermagnetism and spin splitting", "method": {"name": "r²SCAN", "program": "dft", "known_error": "Its classing of a given order agreed with a second analysis for all 137 antiferromagnets in our tests, so it is as sure as the calculated order and structure."}, "notes": ["The remaining notes are on the crystal's structure and ground state.", "r²SCAN can give a metal moments that are too large, or that the real one lacks, and can choose the wrong order."], "caution": "The crystal's structure or ground state is in some doubt; see the notes after the results.", "structure": {"cell": {"a": 11.997, "b": 7.093, "c": 6.973, "beta": 124.09}, "sites": [["Cu", "4c", 0.1265, 0, 0.8746], ["Cr", "2a", 0, 0.4903, 0], ["Cr", "4c", 0.2497, 0.7416, 0.5016], ["Nb", "2b", 0, 0.5104, 0.5], ["S", "4c", 0.004, 0.7371, 0.2479], ["S", "4c", 0.0089, 0.2551, 0.2563], ["S", "4c", 0.241, 0.4936, 0.259], ["S", "4c", 0.2469, 0.4896, 0.7336]], "relaxed_in": "r²SCAN", "starting_structure": "a calculated one from the Materials Project"}, "values": {"is_altermagnet": false, "largest_spin_moment_within_a_sphere_μB": 2.73}, "ground_state": {"method": "r²SCAN", "program": "dft", "energy_above_hull_meV_per_atom": 0, "magnetic_order": "antiferromagnetic"}, "notes_on_the_results": {"notes": ["In the calculated order, spins are parallel out to 3.56 Å, and opposed in all of the Cr2–Cr2 pairs at 5.98 Å and in all of the Cr1–Cr2 pairs at 5.99 Å. An element's sites are numbered as they come in the structure. The real crystal's pattern can be another.", "It isn't an altermagnet, since a translation takes one spin's atoms to the other's, which makes the two spins' bands the same at every k-point. None of the orders that were searched is one.", "The remaining notes are on the crystal's structure and ground state.", "The ground state's bands, in r²SCAN, touch or overlap only slightly, and that functional can close a real gap."]}}